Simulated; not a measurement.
{"formula": "Sr3Ni2As4", "space_group": "C2/m", "property": "optical response and colour of a metal", "method": {"name": "r²SCAN", "program": "dft", "known_error": "In our tests on 21 metals, its reflectance near 633 nm missed the measured one by 4 percentage points in the median, but by 19 to 28 in copper, TiN and AuAl₂, and in an earlier test by 38 in VN."}, "notes": ["The spectrum is that of independent particles, without local fields or spin–orbit coupling. The free electrons' damping isn't calculated, but taken as 0.1 eV. The transitions between bands are smeared by 0.1 eV, and their lifetimes, which would smooth peaks and dips, are left out.", "A reflectance is a flat surface's at normal incidence, and the colour is that of its mirror reflection in daylight. They and ε are means over polarisations. The film is free-standing and has that mean ε, and the sunlight is AM1.5G. The sphere is far smaller than the wavelength, and a value for a range is a mean over photon energy.", "The lowest plasmon is taken as the first energy at which ε₁ rises through zero with an ε₂ under 2, or under 5 if that zero is sharp. The strongest peak of energy loss can lie far higher. Over 8 eV ε₁ often grazes zero, so the plasmon can be many eV wide, and another zero could have counted. Its energy hasn't been tested against measurement."], "structure": {"cell": {"a": 11.473, "b": 4.236, "c": 8.394, "beta": 95.92}, "sites": [["Sr", "2a", 0, 0, 0], ["Sr", "4i", 0.3418, 0, 0.3372], ["Ni", "4i", 0.3913, 0, 0.716], ["As", "4i", 0.0668, 0, 0.3753], ["As", "4i", 0.2847, 0, 0.927]], "relaxed_in": "r²SCAN", "starting_structure": "a calculated one from the Alexandria database"}, "values": {"unscreened_plasma_energy_of_free_electrons_eV": 2.0, "least_unscreened_plasma_energy_over_polarisations_eV": 1.21, "polarisation_of_plasmon_and_onset": "in the direction in which the crystal conducts best", "lowest_plasmon_eV": 13.91, "interband_onset_eV": null, "reflectance_percent": {"450 nm": 40, "550 nm": 44, "633 nm": 46, "650 nm": 46}, "permittivity_at_633_nm": {"ε1": 1.0, "ε2": 17}, "interband_ε2": {"0.5 eV": 12, "0.75 eV": 8.7, "1 eV": 10, "1.25 eV": 15, "1.5 eV": 20, "2 eV": 16, "3 eV": 7.7, "5 eV": 6.8}, "colour_CIELAB": {"L*": 72, "a*": 0, "b*": 5, "C*": 5}, "sunlight_absorbed_by_an_opaque_piece_percent": 57, "daylight_through_a_10_nm_film_percent": 34, "width_of_hyperbolic_range_eV": 0.0, "absorption_of_a_small_sphere_in_water_um2_per_um3": {"400 to 700 nm": 17, "700 to 1350 nm": 4.2}, "mean_interband_ε2_from_800_to_2500_nm": 13}, "ground_state": {"method": "r²SCAN", "program": "dft", "energy_above_hull_meV_per_atom": 64, "magnetic_order": "none"}, "notes_on_the_results": {"notes": ["The free electrons' plasma energy is 2.00 eV (2.6 along b, 2.0 at 33° from a and 1.2 at 39° from c). The plasmon is given for light polarised in the direction in which the crystal conducts best. That polarisation's ε₁ first rises through zero at 0.75 eV, but with an ε₂ of 14 that is too damped to count as a plasmon. The lowest zero that is sharp, or has little loss, is the plasmon at 13.91 eV.", "Up to 8 eV, the mean ε₂ of the transitions between bands has a local peak of 21 at 1.6 eV. For light polarised in the direction in which the crystal conducts best, the ε₂ of the transitions between bands is already over 1 at 0.3 eV, the lowest energy that is looked at, so no onset is given. A clear window, in which it stays under 1 just above the plasmon, is looked for only where the plasmon lies under 5 eV.", "At 633 nm, by axis, ε is −2.5 + 27i at 21° from c, −1.2 + 18i along b and 6.8 + 5.1i at 27° from a. Depending on the polarisation, the reflectance runs from 25 to 60%, a contrast of 35 points.", "The absorption of a small sphere of it in water has no strong, clear peak between 0.5 and 5 eV, but rises to 49 μm² per μm³ by 5 eV. The sphere's plasmon needs ε₁ near −3.5 and a small ε₂.", "From 4.54 eV to 7.10 eV, ε₁ is negative for one polarisation and positive for another, and that is the widest of several such stretches. But to count as hyperbolic it has to be larger in size than ε₂ in both, and no such range is 0.05 eV wide. Within that stretch it comes nearest at 6.50 eV, where ε is −1.5 + 4.5i at 36° from c and 2.4 + 7.3i at 42° from a."]}, "run_times": {"this_property": ["r²SCAN single point with independent-particle optics (9 atoms, 300 k-points, 147 bands, k·p interpolation between the k-points): 2.1 min on 4 vCPUs (AMD EPYC)."]}}